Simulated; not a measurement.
{"formula": "LaTa3O9", "space_group": "C2/m", "property": "point defect", "of": {"defect": "interstitial La"}, "method": {"name": "HSE06 supercell at one k-point, with the atoms held where r²SCAN left them after a search in PBEsol, and corrected for its size", "program": "VASP 6.6.1, with our DFT code for the band gap and the permittivities, and pydefect 0.10.1 for the correction"}, "notes": ["Charges from +3 to +1 were calculated, in a supercell of 78 atoms whose images lie 9.7 Å apart. There, at one mean-value k-point, away from Γ, VASP relaxed six defect structures with PBEsol, and then, with r²SCAN, the best at each charge that the defect held. A relaxation stops, often at its first step in the second functional, once it is predicted to gain under 4 meV more in the first or 8 meV in the second, and that gain is counted. One that runs out of steps may have up to 50 meV left. The size correction (after Kumagai and Oba) uses a static permittivity of 58 to 131 by axis.", "Only its likeliest places were calculated, so a lower one may have been missed. Only the nearest neighbours are listed, so longer bonds may be left out.", "A shallow level's depth isn't the hybrid's own, since the model takes its mass and permittivity from the study in r²SCAN. In such a compound of Ta, HSE06's gap may be too wide as well as too narrow, and the levels' depths err with it.", "The remaining notes are on the crystal's structure and ground state.", "The gap in r²SCAN is typically 20 to 30% too narrow, by our tests."], "caution": "Some of these results are doubtful; see the notes after them.", "values": {"host_band_gap_eV": 3.79, "stable_charges": [3, 2, 1, 0], "further_charges_may_be_stable": true, "transition_levels": [{"charges": "+3/+2", "above_valence_band_eV": 3.79, "below_conduction_band_eV": 0.0, "kind": "shallow donor"}, {"charges": "+2/+1", "above_valence_band_eV": 3.79, "below_conduction_band_eV": 0.0, "kind": "shallow donor"}, {"charges": "+1/0", "above_valence_band_eV": 3.79, "below_conduction_band_eV": 0.0, "kind": "shallow donor"}]}, "structure": {"cell": {"a": 16.651, "b": 5.541, "c": 9.689, "beta": 125.02}, "sites": [["La", "4i", 0.1681, 0, 0.0008], ["Ta", "4i", 0.0846, 0, 0.2518], ["Ta", "4i", 0.2473, 0, 0.734], ["Ta", "4i", 0.424, 0, 0.26], ["O", "2a", 0, 0, 0], ["O", "2d", 0, 0.5, 0.5], ["O", "4i", 0.1656, 0, 0.4963], ["O", "4i", 0.3248, 0, 0.0004], ["O", "8j", 0.0091, 0.2406, 0.7673], ["O", "8j", 0.165, 0.2412, 0.233], ["O", "8j", 0.1734, 0.2495, 0.7703]], "relaxed_in": "r²SCAN", "starting_structure": "a calculated one from the Materials Project"}, "ground_state": {"method": "r²SCAN", "program": "our DFT code", "energy_above_hull_meV_per_atom": 16, "magnetic_order": "none"}, "notes_on_the_results": {"notes": ["VASP then ran HSE06 on two of the defect's structures and on the perfect cell, with the atoms held. Those are the states that were stable in r²SCAN or might become so, with any other spin that lay lowest in PBEsol but that neither of the two could hold, and the hybrid hasn't tested any other charge. The valence-band top is the perfect cell's highest level, moved by r²SCAN's step from its k-point to the true top, and the gap of 3.8 eV is HSE06's by our DFT code. These values leave out spin–orbit coupling, which narrows the ground state's gap by 0.05 eV.", "As the Fermi level rises through the gap, the defect's charge goes from +3 to +2, then +1, then 0. (+3/+2) is shallow: no deeper state of its electron was found, and a hydrogen-like model with a calculated band mass of 0.51 free-electron masses binds it by under 0.01 eV. (+2/+1) is shallow: no deeper state of its electron was found, and a hydrogen-like model with a calculated band mass of 0.51 free-electron masses binds it by under 0.01 eV. (+1/0) is shallow: no supercell had that charge, and a hydrogen-like model with a calculated band mass of 0.51 free-electron masses binds it by under 0.01 eV. No negative state was found to be stable in the gap.", "Counting from the valence-band top, the study from r²SCAN's energies, in the same gap, has (+3/+2) shallow, under 0.01 eV from the conduction-band bottom by a hydrogen-like model; (+2/+1) shallow, under 0.01 eV from the conduction-band bottom by a hydrogen-like model; (+1/0) shallow, under 0.01 eV from the conduction-band bottom by a hydrogen-like model.", "At a charge of +3, it has 12 O at 2.61 to 2.84 Å.", "In HSE06 some of the charge is in a band at a charge of +2, so that state is left out.", "Where La has a partly filled d or f shell, its levels are less sure, since its structures and spins come from semilocal functionals, and a hybrid too can misplace such a shell. No run was made at a charge of 0, so a deeper state there isn't ruled out. No run was made at a negative charge, since the search stops where PBEsol shows no level of the defect's own for more electrons, so such a state isn't ruled out.", "These further numbers aren't settled. A state at a charge of +2 isn't counted, since some of the charge is in a band. If it is counted, then by HSE06's own states, at +3 and +2, (+3/+2) lies 0.27 eV inside the conduction band. The energy of so spread an electron depends on the cell. At its one k-point, the perfect crystal's lowest empty level lies 0.36 eV above the conduction-band bottom, and the electron gains up to 0.12 eV by exchange with itself.", "The remaining notes are on the crystal's structure and ground state.", "The crystal lies 16 meV per atom above another structure of this formula, one built by analogy with a form of PrTa₃O₉, in space group P2_1/m.", "Another structure of this formula, a measured one (COD 1540895) in space group Pnma, lies 12 meV per atom below the crystal."], "on_the_method": {"known_error": "This sort of defect wasn't checked systematically, but donors' levels deeper than 0.1 eV were 0.3 eV from measured ones on average, and anion vacancies' 0.5 eV."}}, "run_times": {"this_property": ["Our DFT code, r²SCAN single point (26 atoms, 36 k-points): 16 s on 4 vCPUs (AMD EPYC).", "Our DFT code, HSE06 single point with band energies (26 atoms, 36 k-points, bands at 4 k-points): 4.8 min on 16 vCPUs (AMD EPYC).", "Our DFT code, r²SCAN single point with band energies (26 atoms, 72 k-points, bands at 4 k-points): 10 s on 16 vCPUs (AMD EPYC).", "Our DFT code, r²SCAN DFPT Γ-point phonons, permittivity and Born charges with their ground state (26 atoms, 36 k-points, further k-points of its own for the field's response): 1.9 min on 16 vCPUs (AMD EPYC).", "Our DFT code, r²SCAN DFPT Γ-point phonons with their ground state (26 atoms, 108 k-points): 2.4 min on 16 vCPUs (AMD EPYC).", "pydefect, finite-size charge corrections, 11 runs: 2 to 3 s each on 4 vCPUs, summing to 24 s.", "Its runs, timed or not, include those on the perfect crystal, and the semilocal search for the defect's structures."]}}